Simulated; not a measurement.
{"material": "perovskite SrTiO₃ with 1 Hf for Ti in 4 formula units, as a (001) film at −2% biaxial strain", "wanted": "its permittivity, soft modes and gap, as a capacitor's dielectric", "series": ["perovskite SrTiO₃ with 1 M for Ti in 4 formula units, as a (001) film at −2% biaxial strain: M changes", "perovskite SrTiO₃ with 1 Hf for Ti in 4 formula units, as a (001) film under biaxial strain: the strain changes", "perovskite SrTiO₃ with 1 Hf for Ti in 4 formula units, as a (hkl) film at −2% biaxial strain: the film's plane changes"], "method": "Plane-wave PAW DFT in VASP 6.6.1 (a patched build, r10), at 0 K and without spin, in a neutral periodic cell, Sr₄Ti₃HfO₁₂. It has a cutoff of 600 eV, mostly the GW potentials, a correction for Pulay stress, and 16 k-points, moved a quarter of a step off Γ. The learned potential PET-MAD searched for distortions from 33 shaken starts, and PBEsol relaxed its lowest minimum. Each functional relaxed the atoms and the lattice itself, and went on downhill wherever a vibration at Γ was unstable, alone or with a strain, whose stiffness was taken from the learned potential. So only distortions with this cell's period were tried. The film is a bulk cell with no surfaces, which can stretch and shear out of its plane. Its strain is counted from the stress-free cell's lattice in the same functional, made cubic at its own volume, and is positive in tension. Force constants are by central differences: along all 57 directions in PBEsol, and along the soft and polar ones (15 in r²SCAN+rVV10 and 15 in the LDA) in the others, with PBEsol's between the rest. Optical permittivities and Born charges are by perturbation theory, which VASP doesn't have for meta-GGAs. So each permittivity that is labelled r²SCAN+rVV10 has that functional's structure and forces, but PBEsol's optical part and Born charges on that structure. For fields of 1 MV/cm, the atoms are relaxed at fixed strain under the field's forces on their zero-field Born charges, with the symmetry that the field leaves. Gaps are on a finer mesh through Γ. A hybrid's is for the r²SCAN+rVV10 structure, as PBEsol's gap there plus the hybrid's change from it on a coarse mesh. The dielectric-dependent hybrid is PBE0 with its share of exact exchange set to 1 over PBEsol's mean optical permittivity there.", "definitions": "Permittivities are relative and at fixed strain, for one domain with classical ions at 0 K, and have no part from moving walls, hopping defects or carriers. a, b and c are the conventional axes of the ideal perovskite structure, as this cell deforms them. Where it shears them, values along a, b and c are along the three perpendicular directions that lie nearest to them. A mean is a third of the trace. A numerical range is for every force constant being 0.1 eV/Å² stiffer or softer, and a permittivity is given as over a value where a direction that carries a dipole is too flat to resolve. The permittivity between two fields is the change in electric displacement over the change in field, each applied to the relaxed cell. An axis's soft mode is the lowest transverse vibration that gives at least a tenth of the ions' permittivity along it, or else the one that gives most. Where several give about a tenth, a slight change in the forces can change which that is. Even with no strain, a film's plane can split equal vibrations, and so their share. A negative frequency is an imaginary one. A polar distortion is one that allows a polarisation which the ions on their ideal sites wouldn't, and may be only a dopant's off-centring. Shifts are from the nearest ideal sites, less the anions' mean shift. Their polarisation has no part from the electrons, and includes that of the atoms that move around a dopant or vacancy, which isn't ferroelectricity. Space groups hold within 0.012 Å, and coordinations are Hoppe's effective ones. A cell's framework is the bonds of the cations on Ti's sites, up to 1.3 times each one's mean length. The cell counts as its phase while it keeps most of the ideal framework's bonds, gains few others, and keeps roughly its shape, so it may be tilted, distorted, or rebuilt around a dopant.", "known_errors": ["Against measurements, where the first method is judged by marks that were set beforehand. In these checks alone, a cell with any polar distortion counts as having a 1/ε of 0, since none of the measured crystals is ferroelectric.", "1/ε of titanates and KTaO₃ at room temperature, in r²SCAN+rVV10, PBEsol and the LDA: 5 values are off by a mean 46%, 61% and 32%, or with signs −43%, −61% and −12% (mark 20%). That misses. Scored again afterwards, with each polar cell's own permittivity: 5 values are off by a mean 36%, 42% and 32%, or with signs −33%, −41% and −12%.", "1/ε of rutile, titanates and BaZrO₃ under 50 K, in r²SCAN+rVV10, PBEsol and the LDA: 6 values are off by a mean 32%, 49% and 31%, or with signs −27%, −49% and −2.7% (mark 20%). That misses.", "1/ε between undoped oxides or their axes, in r²SCAN+rVV10, PBEsol and the LDA: 20 changes are off by 23%, 24% and 26% of their mean size (mark 50%); the sign is right in 20, 20 and 20 of 20 (mark 80%). That passes. Scored again afterwards, with each polar cell's own permittivity: 20 changes are off by 24%, 26% and 26% of their mean size; the sign is right in 20, 19 and 20 of 20.", "1/ε with doping or alloying, in rutile, perovskites and MgO, where Al in rutile has only a sign, in r²SCAN+rVV10, PBEsol and the LDA: 7 changes are off by 132%, 122% and 136% of their mean size (mark 50%); the sign is right in 8, 5 and 7 of 10 (mark 80%). That misses. Scored again afterwards, with each polar cell's own permittivity: 7 changes are off by 62%, 72% and 63% of their mean size; the sign is right in 8, 6 and 7 of 10.", "Whether a crystal, alloy or strained film is ferroelectric when cold, in r²SCAN+rVV10, PBEsol and the LDA: it's right in 17, 15 and 17 of 19 (mark 80%). That passes.", "Anatase's soft mode under strain, with no measurement on strained rutile, in r²SCAN+rVV10, PBEsol and the LDA: 3 changes are off by 113%, 121% and 62% of their mean size (mark 50%); the sign is right in 3, 3 and 3 of 3 (mark 100%). That misses.", "SrTiO₃'s permittivity between ±1 MV/cm at room temperature, from a fit that is probably extrapolated, and which of two directions in rutile a field lowers more, in r²SCAN+rVV10, PBEsol and the LDA: 1 value is off by 39%, 54% and 17%, or with signs 39%, 54% and 17% (mark 30%); the sign is right in 1, 1 and 1 of 1 (mark 100%). That misses.", "Undoped oxides' soft modes at room temperature, in r²SCAN+rVV10, PBEsol and the LDA: 11 values are off by a mean 17%, 27% and 15%, or with signs −14%, −27% and −9% (mark 15%). That misses.", "Lattice constants from rutile to RuO₂, IrO₂ and SnO₂, in r²SCAN+rVV10, PBEsol and the LDA: 6 changes are off by 10%, 17% and 16% of their mean size (mark 20%); the sign is right in 6, 6 and 6 of 6 (mark 100%). That passes.", "Undoped oxides' lattice constants at room temperature, in r²SCAN+rVV10, PBEsol and the LDA: 12 values are off by a mean 0.2%, 0.3% and 1.2%, or with signs −0.2%, −0.3% and −1.2% (mark 0.5%). That passes.", "Undoped oxides' optical permittivity, which for the first method is PBEsol's on its structure, in r²SCAN+rVV10, PBEsol and the LDA: 7 values are off by a mean 15%, 16% and 15%, or with signs 15%, 16% and 15% (mark 10%). That misses.", "Undoped oxides' gaps, mostly optical ones, in HSE06, the dielectric-dependent hybrid, r²SCAN+rVV10, PBEsol and the LDA: 18 values are off by a mean 8%, 6%, 29%, 42% and 40%, or with signs −2.6%, 3.0%, −29%, −42% and −40% (mark 10%); 11 changes are off by 38%, 20%, 38%, 48% and 43% of their mean size (mark 50%); the sign is right in 10, 11, 10, 9 and 10 of 11 (mark 80%). That passes.", "Undoped SrTiO₃ is slightly ferroelectric here in r²SCAN+rVV10 and PBEsol, but not in the LDA, so a change that undoes this can raise its permittivity. The real crystal isn't polar even when cold, because of its ions' quantum motion, which is left out here.", "A ferroelectric cell's permittivity is that of one frozen domain. So a dopant or strain that makes it more polar can lower it here, and yet raise it at room temperature, by bringing the Curie point nearer. No such permittivity has a check against measurements.", "A finer k-mesh moved a soft mode's force constant by up to 0.1 eV/Å² in rutile, anatase and SrTiO₃, which is about 3% of a permittivity of 100, and 30% of one of 1,000. Equivalent axes can differ by as much. Four cases were repeated whole on finer meshes, which moved their gaps by under 1%.", "In the first 63 repeats in Quantum ESPRESSO, with other potentials, PBEsol's 1/ε differed by a median 3%. Soft crystals differed more: KTaO₃'s permittivity was about 330 here and 2,500 there, and BaO's 109 and 75.", "A doped cell is one arrangement, and not an average over them. So the arrangement, and the cell's shape, can decide the sign of a change, and of a trend with the share.", "The learned potential slightly favours polar forms. Of the first 135 cells that were searched again from another seed, two ended lower, by 1 and 4 meV per formula unit. "], "doubts": ["Some of these results are doubtful; see the notes after them."], "static_permittivity_normal_to_the_film": {"r²SCAN+rVV10": 40.0, "PBEsol": 41.2, "LDA": 42.2}, "static_permittivity_along_a_b_c": {"r²SCAN+rVV10": [93.7, 93.7, 40.0], "PBEsol": [126, 126, 41.2], "LDA": [83.1, 83.1, 42.2]}, "mean_static_permittivity": {"r²SCAN+rVV10": 75.8, "PBEsol": 97.7, "LDA": 69.5}, "optical_permittivity_along_a_b_c": {"PBEsol on the r²SCAN+rVV10 structure": [5.68, 5.68, 5.39], "PBEsol": [5.68, 5.68, 5.39], "LDA": [5.72, 5.72, 5.48]}, "normal to the film": {"static_permittivity's_numerical_range": {"r²SCAN+rVV10": [39.2, 40.7], "PBEsol": [40.4, 42.1], "LDA": [41.5, 43.0]}, "permittivity_between_fields_of_±1_MV_per_cm": {"r²SCAN+rVV10": 40.2, "PBEsol": 41.3, "LDA": 43.1}, "polarisation_gained_in_each_field_uC_per_cm2": {"r²SCAN+rVV10": [3.3, 3.65], "PBEsol": [3.43, 3.71], "LDA": [3.46, 3.99]}, "energy_stored_in_each_field_J_per_cm3": {"r²SCAN+rVV10": [1.6, 1.88], "PBEsol": [1.68, 1.87], "LDA": [1.7, 2.06]}}, "soft_mode_along_a_b_c_per_cm": {"r²SCAN+rVV10": [125, 125, 175], "PBEsol": [96, 96, 168], "LDA": [127, 127, 183]}, "its_share_of_the_ions'_permittivity": {"r²SCAN+rVV10": [0.4, 0.4, 0.33], "PBEsol": [0.16, 0.16, 0.38], "LDA": [0.34, 0.34, 0.27]}, "the_cell's_lowest_and_highest_optical_vibration_per_cm": {"PBEsol": [67, 841]}, "gap_eV": {"r²SCAN+rVV10": 2.53, "PBEsol": 2.15, "LDA": 2.17, "HSE06": 3.67, "dielectric-dependent hybrid": 3.76}, "dielectric-dependent_hybrid's_share_of_exact_exchange": 0.179, "space_group": {"r²SCAN+rVV10": "P4, with a polar distortion", "PBEsol": "P4, with a polar distortion", "LDA": "P4, with a polar distortion"}, "a_b_c_A": {"r²SCAN+rVV10": [3.867, 3.867, 4.035], "PBEsol": [3.863, 3.863, 4.032], "LDA": [3.825, 3.825, 3.995]}, "angles_deg": {"r²SCAN+rVV10": [90.0, 90.0, 90.0], "PBEsol": [90.0, 90.0, 90.0], "LDA": [90.0, 90.0, 90.0]}, "volume_per_formula_unit_A3": {"r²SCAN+rVV10": 60.34, "PBEsol": 60.17, "LDA": 58.44}, "mean_polar_shift_of_Ti_along_a_b_c_A": {"r²SCAN+rVV10": [0.0, 0.0, 0.099], "PBEsol": [0.0, 0.0, 0.103], "LDA": [0.0, 0.0, 0.089]}, "polarisation_of_the_ions'_shifts_by_formal_charges_uC_per_cm2": {"r²SCAN+rVV10": 11.2, "PBEsol": 11.7, "LDA": 10.1}, "mean_angle_at_the_anions_that_join_octahedra_deg": {"r²SCAN+rVV10": 168.3, "PBEsol": 167.4, "LDA": 166.8}, "as_a_film": {"normal_along_a_b_c": [0.0, 0.0, 1.0], "mean_stress_in_the_plane_GPa": {"r²SCAN+rVV10": -4.9, "PBEsol": -4.2, "LDA": -4.7}, "energy_over_the_stress-free_cell_meV_per_formula_unit": {"r²SCAN+rVV10": 25.9, "PBEsol": 21.7, "LDA": 23.3}}, "what_explains_them_in_r²SCAN+rVV10": {"by_element": {"Sr": {"mean_bond_A": 2.709, "shortest_bond_A": 2.544, "coordination": 10.5, "largest_shift_A": 0.12, "mean_PBEsol_born_charge_along_a_b_c_e": [2.48, 2.48, 2.65]}, "Hf": {"mean_bond_A": 2.049, "shortest_bond_A": 2.038, "coordination": 6.0, "largest_shift_A": 0.03, "mean_PBEsol_born_charge_along_a_b_c_e": [6.4, 6.4, 6.3]}, "Ti": {"mean_bond_A": 1.937, "shortest_bond_A": 1.851, "coordination": 5.7, "largest_shift_A": 0.15, "mean_PBEsol_born_charge_along_a_b_c_e": [6.91, 6.91, 5.89]}, "O": {"largest_shift_A": 0.42, "mean_PBEsol_born_charge_along_a_b_c_e": [-3.09, -3.09, -2.88]}}, "framework's_bonds": {"ideal": 24, "lost": 0, "new": 0}, "valence_edge": {"over_the_mean_potential_at_the_oxygen_cores_eV": 122.01, "elements'_shares": {"O": 0.97}}, "conduction_edge": {"over_the_mean_potential_at_the_oxygen_cores_eV": 124.54, "elements'_shares": {"Ti": 0.96}}}, "changes": {"from": "perovskite SrTiO₃ with 1 Hf for Ti in 4 formula units, as a (001) film at 0% biaxial strain", "1000 over the static permittivity normal to the film": {"r²SCAN+rVV10": 5.6, "PBEsol": 4.9, "LDA": 7.9, "methods_agree_on_the_sign": "yes"}, "1000 over the mean static permittivity": {"r²SCAN+rVV10": 1.4, "PBEsol": -3.2, "LDA": 5.7, "methods_agree_on_the_sign": "no"}, "the permittivity between fields of ±1 MV/cm normal to the film": {"r²SCAN+rVV10": -17.0, "PBEsol": -12.9, "LDA": -147.9, "methods_agree_on_the_sign": "yes"}, "the gap, in eV": {"r²SCAN+rVV10": -0.12, "PBEsol": -0.2, "LDA": -0.02, "HSE06": -0.12, "dielectric-dependent hybrid": -0.14, "methods_agree_on_the_sign": "too close to tell"}}, "r²SCAN+rVV10_structure": {"cell_A": [[3.867, 3.867, 0.0], [3.867, -3.867, 0.0], [0.0, 0.0, -8.071]], "fractional_positions": {"Sr": "0.0000 0.0000 0.4888; 0.0000 0.0000 0.0058; 0.5000 0.5000 0.4888; 0.5000 0.5000 0.0058", "Hf": "0.0000 0.5000 0.7497", "Ti": "0.0000 0.5000 0.2497; 0.5000 0.0000 0.7351; 0.5000 0.0000 0.2379", "O": "0.0000 0.5000 0.4945; 0.0000 0.5000 0.0089; 0.3116 0.2956 0.7531; 0.5000 0.0000 0.5029; 0.2298 0.2296 0.2528; 0.5000 0.0000 0.0086; 0.2044 0.8116 0.7531; 0.2704 0.7298 0.2528; 0.7956 0.1884 0.7531; 0.6884 0.7044 0.7531; 0.7296 0.2702 0.2528; 0.7702 0.7704 0.2528"}}, "notes_on_the_results": {"doubts": ["The dopants have one of several orientations to the film, the same at every strain. In the stress-free cell, PBEsol's permittivity is 52.7 normal to this plane, and 52.7 to 120 over the planes that are equivalent without dopants or distortions.", "In r²SCAN+rVV10, PBEsol and the LDA the cell is polar, so its permittivity may be a frozen ferroelectric's, and far from that at room temperature."]}, "run_times": ["a search with the learned potential PET-MAD, 2 runs (20 atoms): 65 to 76 s each on 16 vCPUs (AMD EPYC, Intel Xeon).", "PBEsol relaxation in VASP, 5 runs (20 atoms): 183 to 389 s each on 16 vCPUs (AMD EPYC, Intel Xeon).", "PBEsol forces on displaced atoms in VASP, 9 runs (20 atoms): 642 to 1,220 s each on 16 vCPUs (AMD EPYC, Intel Xeon).", "r²SCAN+rVV10 relaxation in VASP, 3 runs (20 atoms): 624 to 1,263 s each on 16 vCPUs (AMD EPYC).", "PBEsol permittivity and Born charges by perturbation theory in VASP, 3 runs (20 atoms): 616 to 932 s each on 16 vCPUs (AMD EPYC).", "r²SCAN+rVV10 forces on displaced atoms in VASP, 13 runs (20 atoms): 488 to 1,258 s each on 16 vCPUs (AMD EPYC, Intel Xeon).", "r²SCAN+rVV10 relaxation under constant forces in VASP, 2 runs (20 atoms): 575 to 1,173 s each on 16 vCPUs (AMD EPYC).", "r²SCAN+rVV10 levels on a fine mesh in VASP (20 atoms): 370 s on 16 vCPUs (AMD EPYC).", "PBEsol relaxation under constant forces in VASP, 2 runs (20 atoms): 129 to 233 s each on 16 vCPUs (AMD EPYC, Intel Xeon).", "PBEsol levels on a fine mesh in VASP, 3 runs (20 atoms): 161 to 279 s each on 16 vCPUs (AMD EPYC).", "LDA relaxation in VASP, 2 runs (20 atoms): 190 to 380 s each on 16 vCPUs (AMD EPYC, Intel Xeon).", "LDA forces on displaced atoms in VASP, 5 runs (20 atoms): 138 to 592 s each on 16 vCPUs (AMD EPYC, Intel Xeon).", "LDA permittivity and Born charges by perturbation theory in VASP (20 atoms): 1,030 s on 16 vCPUs (Intel Xeon).", "LDA relaxation under constant forces in VASP, 2 runs (20 atoms): 192 to 254 s each on 16 vCPUs (AMD EPYC, Intel Xeon).", "LDA levels on a fine mesh in VASP (20 atoms): 164 s on 16 vCPUs (AMD EPYC).", "HSE06 single point in VASP, 2 runs (20 atoms): 526 to 544 s each on 32 vCPUs (AMD EPYC).", "dielectric-dependent hybrid single point in VASP (20 atoms): 560 s on 32 vCPUs (AMD EPYC)."]}